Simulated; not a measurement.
{"formula": "La4FeSb2Se10", "space_group": "Pbcm", "property": "a calculation that gave no result", "of": "relaxed structure and ground state", "method": {"name": "vdW-DF-cx", "program": "VASP 6.6.1", "in_general": "The crystal is relaxed with density functional theory in VASP, a plane-wave PAW code, using vdW-DF-cx, a nonlocal van der Waals functional, with spin. DFT starts from a learned potential's guess (PET-MAD or PET-OMat) where that lies near the starting structure, and from the starting structure too where the guess goes far. A few collinear magnetic orders are tried wherever a moment survives, and the relaxation keeps the starting symmetry unless such an order lowers it. All this is at 0 K, for perfectly ordered crystals, without zero-point energy, spin–orbit coupling or a Hubbard U. VASP gives the energies, forces and stresses, and our own optimiser moves the atoms and the cell, with the stress corrected for the finite cutoff."}, "notes": ["Its times may leave out other runs that it had begun."], "structure": {"relaxed_in": null, "starting_structure": "a measured one from the Crystallography Open Database", "before_relaxation": {"space_group": "Pbcm", "cell": {"a": 15.596, "b": 7.869, "c": 13.96}, "sites": [["La", "4c", 0.1208, 0.25, 0], ["La", "4c", 0.6236, 0.25, 0], ["La", "4d", 0.188, 0.6262, 0.25], ["La", "4d", 0.4354, 0.371, 0.25], ["Fe", "4c", 0.3764, 0.25, 0], ["Sb", "4d", 0.034, 0.9507, 0.25], ["Sb", "4d", 0.2842, 0.0493, 0.25], ["Se", "4d", 0.1292, 0.2439, 0.25], ["Se", "4d", 0.3706, 0.7579, 0.25], ["Se", "8e", 0.0444, 0.5813, 0.1029], ["Se", "8e", 0.207, 0.5836, 0.6026], ["Se", "8e", 0.2885, 0.0756, 0.6027], ["Se", "8e", 0.4652, 0.0824, 0.1061]]}}, "notes_on_the_results": {"notes": ["It was stopped before it finished."]}, "run_times": {"this_calculation": ["The learned potential PET-OMat, first guess at the structure, which DFT may not use (68 atoms): 9 s on 4 vCPUs (AMD EPYC).", "VASP, vdW-DF-cx single point (68 atoms, 4 k-points, spin-polarised, light settings): 53 min on 32 vCPUs (AMD EPYC).", "The learned potential PET-OMat, finite-difference Hessian to precondition DFT's relaxation (68 atoms): 21 s on 4 vCPUs (AMD EPYC).", "VASP, vdW-DF-cx relaxation, unfinished (68 atoms, 12 k-points, spin-polarised): 5.0 h on 32 vCPUs (AMD EPYC).", "Together these used 189 vCPU-hours."]}}